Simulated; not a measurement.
{"formula": "C6H14F4HfN2O2", "space_group": "C2/c", "property": "effective masses", "method": {"name": "r²SCAN+rVV10 without spin–orbit coupling or phonons, as the bare bands' conductivity masses, averaged over each edge's carriers at 300 K", "program": "The DFT code and BoltzTraP2 26.3.1"}, "notes": ["A carrier's mass is the harmonic mean over directions.", "The distance to the next band is the least at one k-point, among the states within 0.1 eV of the edge.", "A density-of-states mass gives the effective density of states at 300 K, and can lie under the conductivity mass where a band isn't parabolic.", "Values are capped at 50 mₑ. A heavier mass is only rough, and the interpolation's noise can make it far too light.", "Coordinates of k are in the reciprocal axes of the conventional cell.", "The remaining notes are on the crystal's structure and ground state.", "In a crystal of molecules, the gap in r²SCAN+rVV10 was typically 35 to 45% narrower than by G₀W₀ in our tests."], "structure": {"cell": {"a": 13.835, "b": 6.849, "c": 11.31, "beta": 99.86}, "sites": [["N", "8f", 0.1418, 0.0803, 0.017], ["H", "8f", 0.017, 0.2441, 0.0101], ["H", "8f", 0.0742, 0.0674, 0.1691], ["H", "8f", 0.1407, 0.146, 0.6409], ["H", "8f", 0.205, 0.1293, 0.4198], ["H", "8f", 0.2046, 0.0686, 0.1982], ["H", "8f", 0.2117, 0.4992, 0.4703], ["H", "8f", 0.2363, 0.1157, 0.8927], ["Hf", "4e", 0, 0.5076, 0.25], ["C", "8f", 0.0752, 0.2, 0.9614], ["C", "8f", 0.1398, 0.0134, 0.1386], ["C", "8f", 0.2231, 0.0127, 0.9611], ["O", "8f", 0.0779, 0.2632, 0.857], ["F", "8f", 0.0744, 0.3099, 0.3531], ["F", "8f", 0.0995, 0.4664, 0.6447]], "relaxed_in": "r²SCAN+rVV10", "starting_structure": "a measured one from the Crystallography Open Database"}, "values": {"electron_mass_mₑ": 49, "electron_masses_by_direction_mₑ": {"at 6° from [101]": 28, "at 5° from [10−1]": "over 50", "along b": "over 50"}, "electron_density_of_states_mass_mₑ": 20, "effective_density_of_conduction_states_at_300_K_per_cm3": 2.2e+21, "conduction_bottom_at": "near k = (0, 0.42, 0)", "distance_to_the_next_conduction_band_eV": 0.0, "hole_mass_mₑ": 14, "hole_masses_by_direction_mₑ": {"at 2° from the normal to the ab plane": 7.2, "along b": 20, "at 2° from a": 33}, "hole_density_of_states_mass_mₑ": 12, "effective_density_of_valence_states_at_300_K_per_cm3": 1e+21, "valence_top_at": "near k = (0, 0.42, 0)", "distance_to_the_next_valence_band_eV": 0.0}, "ground_state": {"method": "r²SCAN+rVV10", "program": "dft", "energy_above_hull_meV_per_atom": 142, "magnetic_order": "none"}, "notes_on_the_results": {"notes": ["Electrons, whose edge lies at a point near k = (0, 0.42, 0): 28.2 mₑ at 6° from [101], 72 at 5° from [10−1] and 80 along b, with a harmonic mean of 48.5. Their density-of-states mass, with all bands and valleys, is 19.9 mₑ. At the edge's own wavevector, the next band lies 0.06 eV higher. Among the states within 0.1 eV of the edge, that vertical distance falls to zero.", "The remaining notes are on the crystal's structure and ground state.", "Its volume ends 6% smaller than in the measured structure from which it began. The calculation leaves out thermal and zero-point expansion."], "on_the_method": {"known_error": "We have no test on crystals of molecules or on bands as narrow as its electrons' and holes', whose masses depend strongly on the functional, and whose real carriers often hop as small polarons."}}, "run_times": {"this_property": ["r²SCAN+rVV10 single point with band energies, 6 runs (58 atoms, 24 k-points): from 11 s (bands at 2 k-points) to 56 s (bands at 320 k-points) on 16 vCPUs, summing to 3.5 min.", "BoltzTraP2, band interpolation and Boltzmann transport (58 atoms, 8 bands, 267 irreducible k-points): 3 s on 4 vCPUs (AMD EPYC).", "Together these used 57 vCPU-minutes."]}}